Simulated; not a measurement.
{"formula": "YHf5", "space_group": "P-62m", "property": "Bader charges", "method": {"name": "r²SCAN, with Bader's analysis of the density", "program": "our DFT code", "known_error": "In our tests on over 100 crystals, our DFT code's and VASP's mean charges of an element differed by 0.01 e in the median, and by about 0.3 e at most, in perchlorates, where our DFT code's match a calculation with all the electrons."}, "notes": ["A Bader charge is not an oxidation state: in a salt it's usually smaller, and in an alloy it also counts how the atoms share the space.", "Our own script averages the atoms' charges, and gives any maximum of the density on a bond between two like atoms of a non-metal or metalloid to those atoms.", "Electrons between the atoms, as in an electride, count as an atom's unless the density has a maximum there.", "The values leave out spin–orbit coupling."], "structure": {"cell": {"a": 5.663, "c": 5.103}, "sites": [["Y", "1a", 0, 0, 0], ["Hf", "2c", "1/3", "2/3", 0], ["Hf", "3g", 0.3529, 0, 0.5]], "relaxed_in": "r²SCAN", "starting_structure": "a calculated one from the Open Quantum Materials Database"}, "values": {"mean_charges_e": {"Y": 1.18, "Hf": -0.22}, "mean_basin_volumes_Å3": {"Y": 17.1, "Hf": 24.9}, "electrons_outside_the_atoms_per_formula_unit": 0.06}, "ground_state": {"method": "r²SCAN", "program": "our DFT code", "energy_above_hull_meV_per_atom": 68, "magnetic_order": "none"}, "notes_on_the_results": {"notes": ["The density has maxima away from the nuclei, whose 0.06 electrons per formula unit belong to no atom."]}, "run_times": {"this_property": ["Our DFT code, r²SCAN single point with Bader charges (6 atoms, 810 k-points): 33 s on 4 vCPUs (AMD EPYC)."]}}